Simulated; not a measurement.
{"formula": "Hf5Al3N", "space_group": "P6_3/mcm", "property": "relaxed structure and formation energy", "method": {"name": "r²SCAN", "program": "dft", "known_error": "On alloys and other crystals with few anions or none in our tests, it missed measured formation enthalpies by 0.05 eV per atom and volumes by 1.5% on average."}, "notes": ["A learned potential took the relaxation's first steps, and DFT finished it. No distortion of lower symmetry was looked for, except any that an order of spins or orbitals brings, so the crystal may be unstable against one.", "The values with spin–orbit coupling rest on a further run, with no atom moved. All the others leave it out.", "The hull is built from a list of measured and predicted phases of these elements, in the same method. Most of those were relaxed by a learned potential and then loosely by DFT, which in a few left the potential's cell as it was.", "In our tests the cohesive energies of 22 transition metals missed by 0.4 eV per atom on average, and a compound carries its elements' errors in proportion.", "The states at the Fermi level are averaged over about 0.1 eV.", "A label such as Hf1 counts that element's sites, in the structure's order.", "The formation energy is relative to hcp Hf, fcc Al and N₂ molecules.", "Our list of phases has no other structure of this formula, so none was compared."], "structure": {"cell": {"a": 8.054, "c": 5.651}, "sites": [["Hf", "4d", "1/3", "2/3", 0], ["Hf", "6g", 0.225, 0, 0.25], ["Al", "6g", 0.5962, 0, 0.25], ["N", "2b", 0, 0, 0]], "relaxed_in": "r²SCAN", "before_relaxation": {"source": "a calculated one from the Materials Project", "space_group": "P6_3/mcm", "cell": {"a": 8.09, "c": 5.666}, "sites": [["Hf", "4d", "1/3", "2/3", 0], ["Hf", "6g", 0.2241, 0, 0.25], ["Al", "6g", 0.5966, 0, 0.25], ["N", "2b", 0, 0, 0]]}}, "values": {"formation_energy_eV_per_atom": -0.744, "energy_above_hull_meV_per_atom": 50, "cohesive_energy_eV_per_atom": 6.01, "band_gap_eV": 0.0, "states_at_fermi_level_per_eV_per_atom": 0.56, "unenhanced_sommerfeld_coefficient_mJ_per_K2_per_mol_of_atoms": 1.33, "density_g_per_cm3": 10.33, "volume_Å3_per_atom": 17.64, "magnetic_order": "none", "formation_energy_with_spin_orbit_eV_per_atom": -0.746, "band_gap_with_spin_orbit_eV": 0.0, "states_at_fermi_level_with_spin_orbit_per_eV_per_atom": 0.57, "dimensions_of_bonding": 3, "is_polar": false, "nearest_neighbours_Å": {"Hf–N": 2.3, "Hf–Al": 2.82, "Hf–Hf": 2.83}, "neighbours": {"Hf1": "8 Hf (2 at 2.83 and 6 at 3.51 Å) and 6 Al at 2.83 Å", "Hf2": "2 N at 2.30 Å (76° apart), 5 Al (2 at 2.82, 1 at 2.99 and 2 at 3.17 Å) and 10 Hf (2 at 3.14, 4 at 3.36 and 4 at 3.51 Å)", "Al": "9 Hf at 2.82 to 3.17 Å and 2 Al at 3.22 Å", "N": "6 Hf at 2.30 Å [NHf₆ octahedron, angles 86 to 94°]"}, "lowest_mixture_of_other_formulas": [{"formula": "Hf3AlN", "space_group": "Cmcm", "share_of_atoms": 0.556, "formation_energy_eV_per_atom": -1.051, "structure_is_from": "the Materials Project"}, {"formula": "Hf6Al7", "space_group": "R-3m", "share_of_atoms": 0.289, "formation_energy_eV_per_atom": -0.489, "structure_is_from": "Alexandria"}, {"formula": "Hf4Al3", "space_group": "P6/mmm", "share_of_atoms": 0.156, "formation_energy_eV_per_atom": -0.446, "structure_is_from": "the Materials Project"}], "energy_above_that_mixture_meV_per_atom": 50}, "notes_on_the_results": {"notes": ["The relaxed crystal is itself among the listed phases, one from the Materials Project, and the Materials Project or the COD lists a sample in its space group.", "No lower state came from starting with parallel or opposed spins."]}, "run_times": {"relaxation_and_ground_state": ["r²SCAN single point, 5 runs (18 atoms): from 32 s (252 k-points, light settings) to 1.8 min (36 k-points, spin-polarised) on 4 vCPUs, summing to 4.9 min.", "r²SCAN single point, 8 runs (spin-polarised, light settings): from 23 s (18 atoms, 175 k-points) to 3.7 min (36 atoms, 126 k-points) on 16 vCPUs, summing to 13 min.", "r²SCAN relaxation (18 atoms, 175 k-points, 5 steps): 68 s on 16 vCPUs (AMD EPYC).", "r²SCAN single point with band energies (18 atoms, 175 k-points, bands at 78 k-points): 32 s on 16 vCPUs (AMD EPYC).", "r²SCAN single point with density of states (18 atoms, 80 k-points, 640-point k-mesh for the density of states): 18 s on 16 vCPUs (Intel Xeon).", "r²SCAN+SOC single point with density of states (18 atoms, 80 k-points, 640-point k-mesh for the density of states): 6.3 min on 16 vCPUs (Intel Xeon).", "Together these used 5.9 vCPU-hours."]}}